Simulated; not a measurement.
{"material": "amorphous SiO₂/largely crystalline HfO₂ with an oxide layer of 75% Zr and 25% Ga", "family": "dipole layers between amorphous silica and largely crystalline hafnia", "design": {"dopant": "Ga", "codopant": "Zr", "share": 75}, "added_cations_1e14_per_cm2": {"Ga": 1.81, "Zr": 5.44}, "method": "Learned potentials made this structure. NEP89 quenched the two films, and PET-MAD relaxed them, and then, with every mass set to 25 u, melted the middle of the stack at 5000 K, held it at 3200 K for 4.5 ps, cooled it to 1400 K in 9 ps and then to 100 K, and relaxed it. r²SCAN at 500 eV (PAW, Γ point, dipole correction) then relaxed it for up to 12 steps, towards 0.12 eV/Å. Atoms tagged 0 stayed where the potentials put them, and those tagged 2 moved as one body. The undoped stacks' and crystalline oxides' values were calculated beforehand in the DFT code, with the same PAW files. A threshold shift is the vacuum step of a blank, which is the same stack with a layer of HfO₂, less this stack's.", "check_against_measurements": "This method missed its check: for six elements, differences between mean shifts were 0.32 V off, where 0.25 was allowed and predicting no change gives 0.44. That supports a large change's direction, and not its size. The other quantities are unchecked. No measured shift was compared for Ga. No measured shift was compared for Zr.", "limits": "There is no silicon channel, gate metal or fixed charge, and the layer was put at the interface by hand. The potentials have no explicit long-range electrostatics. PET-MAD's energies favour large dipoles more than r²SCAN's do, so it probably exaggerates differences between layers. The slab's free faces can set its gap. The melt's height is fixed by an assumed volume for each oxide, which the added thickness mostly repeats.", "note": "This is one small glass. Its step scatters from glass to glass by 0.6 to 1.2 V, depending on the layer, so only the mean of many is a prediction. A state's shares are as the DFT code divides it among the atoms, and another division would give other shares.", "zero_of_the_shifts": "The blank only adds HfO₂ to HfO₂, which should shift nothing, yet its vacuum step lies 0.26 ± 0.05 V from that of the stack with no layer, for an unknown cause. So the zero of these shifts is unsure by about that much, and those from the blank were mostly more negative than the measured ones. This layer's mean shift is negative from the blank and positive from the stack with no layer, so the calculation doesn't show which way it moves a threshold.", "threshold_shift_of_all_cells_V": {"mean": -0.152, "standard_error": 0.068, "cells": 128, "mean_from_the_stack_with_no_layer": 0.113}, "r2SCAN": {"vacuum_step_hafnia_less_silica_eV": -3.493, "slab_gap_eV": 2.257, "highest_filled_state_shares": {"O": 0.95, "Si": 0.05, "Hf": 0.0, "Ga": 0.01, "Zr": 0.0}, "lowest_empty_state_shares": {"O": 0.38, "Si": 0.0, "Hf": 0.62, "Ga": 0.0, "Zr": 0.0}, "threshold_shift_V": 2.075, "largest_force_left_eV_per_angstrom": 0.064, "dopants": {"Ga": {"effective_coordination_number": 3.9, "oxygen_bond_angstrom": 1.853, "share_of_its_oxygens_on_Si": 0.75, "share_of_its_oxygens_on_Hf": 0.12}, "Zr": {"effective_coordination_number": 5.36, "oxygen_bond_angstrom": 2.086, "share_of_its_oxygens_on_Si": 0.5, "share_of_its_oxygens_on_Hf": 0.57}}, "Si_O_Si_bridges": 38, "oxygens_on_one_Si": 20, "O_O_bonds": 0}, "structure_from_the_learned_potentials": {"cell_angstrom": [10.5, 10.5, 29.0], "elements": "O O O O O O Si O O O O O Si Si O O Si O O Si O O Si Si O O O Si O Si Si O O O O O Si O O O Si O O Si Si Si O Si Si Si Si Si O O Si Si O O O O O Si O O Si O O O O O O O Hf O Hf Hf O Hf Hf Hf O Hf O O O O O O O Hf Hf O Hf Hf O O O O Hf O O O Hf O O O O Hf O O O O O Hf O O O Hf Hf Hf O Hf O O O Hf Hf O O O O O O O O O O Hf Hf O O O Hf O O Ga O O Zr Zr O Zr Ga O Zr O O O Zr O O O O Zr O O O", "tags": "11011101000011110100001111110101011001101010001011111001111110011000000121112121222212212121211121221121211211122111211112222122112212222121112211111111111111111111111", "positions_angstrom": [[9.251, 3.269, 11.464], [5.398, 0.071, 13.092], [5.738, 10.232, 6.245], [6.771, 4.899, 11.448], [3.439, 1.813, 13.094], [4.815, 2.513, 9.496], [6.43, 6.566, 7.473], [0.558, 5.058, 10.769], [1.25, 0.537, 7.358], [0.655, 1.933, 5.238], [3.642, 8.702, 6.683], [6.142, 5.999, 8.995], [4.096, 5.634, 14.452], [4.881, 6.414, 9.963], [10.075, 1.292, 9.007], [6.581, 1.355, 15.068], [0.728, 7.141, 7.874], [2.231, 1.832, 9.413], [9.621, 7.134, 5.328], [8.644, 1.46, 8.212], [10.139, 5.967, 7.632], [3.02, 0.403, 5.565], [6.322, 6.178, 12.257], [9.366, 0.013, 12.595], [10.032, 7.402, 14.01], [8.766, 0.772, 11.315], [1.7, 7.165, 11.953], [2.356, 2.911, 13.529], [0.461, 9.756, 5.132], [8.94, 7.63, 12.767], [0.999, 1.764, 8.395], [4.248, 5.029, 10.484], [2.16, 6.698, 7.222], [0.935, 7.336, 9.454], [6.646, 2.38, 11.585], [4.944, 6.432, 6.759], [1.363, 0.512, 5.742], [7.877, 2.376, 9.315], [9.351, 0.994, 13.881], [7.773, 0.113, 7.986], [3.798, 1.302, 9.462], [8.379, 9.39, 5.816], [5.396, 7.506, 16.53], [7.14, 9.61, 6.873], [4.124, 10.233, 6.622], [3.674, 7.267, 7.394], [4.553, 5.126, 15.97], [10.28, 2.947, 6.222], [0.597, 6.674, 10.871], [0.395, 9.493, 16.472], [3.929, 0.364, 12.466], [8.101, 2.219, 10.947], [1.291, 3.078, 12.362], [0.056, 8.493, 7.279], [9.87, 8.713, 5.826], [5.929, 10.458, 14.596], [8.472, 9.166, 12.725], [3.052, 9.676, 13.144], [3.232, 7.006, 14.613], [5.521, 7.219, 11.263], [0.384, 9.904, 12.56], [9.252, 5.818, 6.275], [8.962, 2.128, 6.76], [7.607, 6.781, 13.072], [0.044, 4.06, 11.936], [9.746, 4.379, 5.632], [3.961, 7.389, 8.989], [6.796, 8.162, 7.536], [7.65, 5.815, 6.681], [4.055, 0.388, 8.116], [0.745, 3.134, 7.538], [3.89, 0.407, 10.856], [5.169, 6.677, 22.337], [1.978, 2.635, 17.748], [5.086, 0.478, 17.767], [8.651, 5.677, 18.474], [5.168, 2.793, 23.811], [6.935, 8.44, 19.723], [3.418, 4.089, 23.441], [1.816, 0.511, 18.613], [1.669, 2.794, 23.813], [6.92, 9.34, 23.438], [10.419, 0.31, 22.052], [6.918, 2.84, 21.856], [4.729, 10.114, 15.749], [5.171, 8.046, 23.808], [5.168, 10.486, 23.863], [6.863, 9.154, 14.806], [3.417, 2.839, 21.856], [1.643, 5.682, 18.312], [3.419, 9.34, 23.438], [8.705, 6.988, 20.197], [6.916, 4.09, 23.441], [10.363, 3.06, 19.783], [10.379, 1.402, 18.542], [10.054, 4.06, 17.957], [3.419, 0.312, 22.049], [6.621, 1.618, 18.607], [8.667, 6.676, 22.339], [10.422, 8.09, 21.852], [1.822, 9.578, 20.109], [5.217, 9.513, 19.71], [10.419, 9.337, 23.44], [1.502, 4.365, 19.849], [3.42, 5.562, 22.052], [0.985, 0.51, 16.448], [5.1, 3.576, 20.181], [1.668, 6.676, 22.336], [3.575, 4.603, 18.218], [1.6, 1.809, 20.276], [5.331, 5.815, 13.508], [8.669, 8.045, 23.81], [8.668, 10.486, 23.868], [6.956, 3.251, 19.769], [1.306, 5.15, 16.302], [3.35, 9.664, 17.848], [10.42, 2.837, 21.859], [8.406, 0.615, 18.433], [0.018, 8.243, 19.756], [3.23, 3.142, 19.724], [8.753, 9.482, 19.649], [5.17, 1.426, 22.338], [3.42, 8.089, 21.854], [1.668, 5.235, 23.864], [5.168, 5.236, 23.865], [5.207, 5.991, 17.916], [1.669, 1.426, 22.34], [8.67, 2.795, 23.813], [7.148, 7.151, 18.204], [5.108, 6.903, 19.898], [8.665, 5.235, 23.867], [6.917, 5.562, 22.051], [1.761, 6.998, 20.111], [6.922, 8.09, 21.853], [1.668, 8.044, 23.807], [6.921, 0.314, 22.05], [1.67, 10.485, 23.866], [3.452, 8.389, 19.681], [10.418, 4.09, 23.442], [3.186, 7.131, 17.899], [3.774, 1.281, 19.128], [8.583, 1.782, 20.19], [8.671, 1.427, 22.342], [10.416, 5.562, 22.053], [9.347, 3.527, 15.302], [8.271, 1.939, 14.941], [8.829, 1.479, 16.672], [4.519, 2.103, 16.714], [1.5, 8.504, 13.353], [3.272, 3.47, 16.316], [6.761, 4.661, 18.245], [3.613, 8.392, 16.132], [5.577, 3.667, 10.689], [8.692, 4.34, 20.04], [7.577, 8.155, 16.3], [10.421, 6.759, 18.321], [9.638, 7.211, 11.372], [10.303, 4.93, 13.275], [10.101, 5.484, 15.125], [6.951, 9.709, 17.736], [0.623, 9.26, 18.076], [9.334, 9.176, 16.293], [8.591, 6.271, 16.297], [0.164, 2.47, 16.564], [1.734, 2.625, 15.032], [1.48, 8.639, 15.596], [3.227, 4.265, 14.052]]}, "structure_after_r2SCAN": {"cell_angstrom": [10.5, 10.5, 29.0], "elements": "O O O O O O Si O O O O O Si Si O O Si O O Si O O Si Si O O O Si O Si Si O O O O O Si O O O Si O O Si Si Si O Si Si Si Si Si O O Si Si O O O O O Si O O Si O O O O O O O Hf O Hf Hf O Hf Hf Hf O Hf O O O O O O O Hf Hf O Hf Hf O O O O Hf O O O Hf O O O O Hf O O O O O Hf O O O Hf Hf Hf O Hf O O O Hf Hf O O O O O O O O O O Hf Hf O O O Hf O O Ga O O Zr Zr O Zr Ga O Zr O O O Zr O O O O Zr O O O", "tags": "11011101000011110100001111110101011001101010001011111001111110011000000121112121222212212121211121221121211211122111211112222122112212222121112211111111111111111111111", "positions_angstrom": [[9.059, 3.255, 11.469], [5.139, 0.163, 13.004], [5.738, 10.232, 6.245], [6.612, 4.859, 11.609], [3.162, 1.856, 13.05], [4.763, 2.495, 9.529], [6.43, 6.566, 7.473], [0.262, 5.113, 10.646], [1.25, 0.537, 7.358], [0.655, 1.933, 5.238], [3.642, 8.702, 6.683], [6.142, 5.999, 8.995], [3.801, 5.759, 14.366], [4.864, 6.408, 9.937], [10.068, 1.316, 9.016], [6.22, 1.525, 14.978], [0.728, 7.141, 7.874], [2.21, 1.875, 9.409], [9.621, 7.134, 5.328], [8.644, 1.46, 8.212], [10.139, 5.967, 7.632], [3.02, 0.403, 5.565], [6.161, 6.201, 12.299], [9.115, 0.044, 12.527], [9.804, 7.49, 13.94], [8.616, 0.748, 11.187], [1.467, 7.128, 11.952], [2.108, 3.001, 13.423], [0.461, 9.756, 5.132], [8.721, 7.704, 12.691], [0.999, 1.764, 8.395], [4.193, 5.046, 10.474], [2.16, 6.698, 7.222], [0.872, 7.389, 9.454], [6.528, 2.344, 11.574], [4.944, 6.432, 6.759], [1.363, 0.512, 5.742], [7.816, 2.398, 9.26], [9.023, 1.058, 13.784], [7.773, 0.113, 7.986], [3.744, 1.294, 9.44], [8.379, 9.39, 5.816], [5.003, 7.674, 16.417], [7.14, 9.61, 6.873], [4.124, 10.233, 6.622], [3.674, 7.267, 7.394], [4.181, 5.277, 15.908], [10.28, 2.947, 6.222], [0.388, 6.714, 10.813], [0.026, 9.618, 16.342], [3.656, 0.405, 12.42], [7.955, 2.204, 10.88], [1.114, 3.179, 12.209], [0.056, 8.493, 7.279], [9.87, 8.713, 5.826], [5.613, 10.61, 14.516], [8.195, 9.214, 12.669], [2.813, 9.724, 13.168], [2.899, 7.109, 14.517], [5.468, 7.232, 11.243], [0.125, 9.923, 12.555], [9.252, 5.818, 6.275], [8.962, 2.128, 6.76], [7.457, 6.796, 13.118], [-0.174, 4.117, 11.836], [9.746, 4.379, 5.632], [3.961, 7.389, 8.989], [6.796, 8.162, 7.536], [7.65, 5.815, 6.681], [4.055, 0.388, 8.116], [0.745, 3.134, 7.538], [3.688, 0.376, 10.824], [4.723, 6.879, 22.19], [1.555, 2.786, 17.621], [4.681, 0.65, 17.647], [8.229, 5.806, 18.332], [4.722, 2.995, 23.663], [6.52, 8.612, 19.564], [2.972, 4.291, 23.293], [1.406, 0.676, 18.469], [1.223, 2.996, 23.666], [6.474, 9.542, 23.291], [9.973, 0.512, 21.905], [6.472, 3.041, 21.709], [4.394, 10.29, 15.647], [4.725, 8.247, 23.661], [4.722, 10.688, 23.715], [6.54, 9.309, 14.716], [2.97, 3.04, 21.708], [1.262, 5.895, 18.189], [2.973, 9.542, 23.291], [8.258, 7.166, 20.067], [6.47, 4.291, 23.293], [9.925, 3.216, 19.617], [9.965, 1.533, 18.405], [9.537, 4.143, 17.794], [2.973, 0.513, 21.901], [6.224, 1.778, 18.447], [8.22, 6.878, 22.191], [9.976, 8.292, 21.704], [1.405, 9.77, 19.988], [4.796, 9.694, 19.563], [9.973, 9.539, 23.292], [1.046, 4.543, 19.673], [2.974, 5.764, 21.904], [0.599, 0.642, 16.312], [4.669, 3.68, 20.036], [1.222, 6.877, 22.189], [3.149, 4.788, 18.118], [1.161, 1.994, 20.138], [5.111, 5.966, 13.536], [8.223, 8.246, 23.662], [8.222, 10.688, 23.72], [6.531, 3.406, 19.613], [0.888, 5.28, 16.216], [2.945, 9.838, 17.699], [9.973, 3.039, 21.711], [7.999, 0.767, 18.255], [-0.425, 8.41, 19.608], [2.786, 3.303, 19.572], [8.354, 9.648, 19.496], [4.724, 1.628, 22.19], [2.974, 8.291, 21.706], [1.222, 5.437, 23.716], [4.722, 5.437, 23.718], [4.793, 6.167, 17.798], [1.222, 1.628, 22.193], [8.224, 2.997, 23.666], [6.743, 7.299, 18.076], [4.693, 7.097, 19.787], [8.219, 5.437, 23.719], [6.471, 5.764, 21.903], [1.341, 7.186, 19.978], [6.476, 8.292, 21.705], [1.222, 8.246, 23.66], [6.475, 0.516, 21.903], [1.223, 10.687, 23.718], [3.025, 8.588, 19.54], [9.972, 4.291, 23.295], [2.799, 7.316, 17.775], [3.346, 1.438, 19.009], [8.155, 1.945, 20.04], [8.224, 1.629, 22.194], [9.97, 5.764, 21.905], [8.96, 3.641, 15.121], [7.907, 2.082, 14.732], [8.446, 1.593, 16.494], [4.101, 2.28, 16.62], [1.255, 8.514, 13.288], [2.863, 3.644, 16.209], [6.324, 4.825, 18.136], [3.258, 8.582, 15.98], [5.463, 3.663, 10.727], [8.264, 4.508, 19.925], [7.211, 8.265, 16.178], [9.991, 6.896, 18.21], [9.433, 7.297, 11.303], [10.124, 5.003, 13.178], [9.721, 5.593, 14.977], [6.551, 9.85, 17.618], [0.258, 9.382, 17.945], [8.967, 9.293, 16.179], [8.192, 6.382, 16.178], [-0.243, 2.593, 16.407], [1.4, 2.774, 14.902], [1.137, 8.756, 15.512], [2.978, 4.362, 13.957]]}, "run_times": ["melt and quench of 2 cells with the learned potential PET-MAD, 64 runs (167 atoms): 3,161 to 8,061 s each on 4 vCPUs (AMD EPYC).", "r²SCAN relaxation, 128 runs (167 atoms): 102 to 1,540 s each on 16 vCPUs (AMD EPYC, Intel Xeon).", "HSE06 single point, 4 runs (167 atoms): 429 to 644 s each on 16 vCPUs (AMD EPYC)."]}